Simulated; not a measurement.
{"formula": "BeSiN2", "space_group": "Pna2_1", "property": "core-level shift in X-ray photoemission", "of": {"line": "Si 2p", "reference": "silicon, in space group 227"}, "method": {"name": "r²SCAN without spin–orbit coupling, with a core electron taken out of one atom in a supercell of 64 atoms, and the valence electrons relaxed (ΔSCF). Our own script subtracts the reference crystal's result", "program": "VASP 6.6.1, with our DFT code and pydefect 0.10.1 for a charged supercell's images", "known_error": "In our tests on 31 lines of mostly covalent crystals with a gap and no oxygen or halogen, it missed the measured shifts by 0.3 eV on average, usually too high, and by about 0.9 in diamond, AlN and ZnS, while in ionic oxides most shifts were about 1 eV too high."}, "notes": ["The hole leaves the supercell charged. The screening part includes a correction of +0.60 eV for its periodic images, with the electrons' permittivity of 4.2 to 4.4 that our DFT code gives in r²SCAN.", "Counted from the valence band's top, as the known error's measurements of such crystals are too, a shift tells as much of that top as of the atom's charge. Counted from the Fermi level, as most spectra are, the line would lie higher by up to that top's real distance from the conduction band. The top is r²SCAN's, whose error differs between kinds of state, so a small shift between two crystals with unlike tops may be the functional's.", "The reference is counted from its valence band's top, so the shift is higher than it would be from its Fermi level, by up to its gap. The reference's hole is corrected for its periodic images, and that is subtracted with it.", "A positive shift is a higher binding energy than the reference's. The initial-state part is from the level's depth in the ground state, and the screening part is positive where the hole is screened less well than in the reference. Satellites, vibrations and surfaces are left out.", "The level's depth is from the crystal's own cell, and the screening part from two runs of the supercell with the same settings, with the hole and without. There the hole's atom is a species of its own, and the others may have softer PAW files.", "The reference was calculated at its measured structure.", "The remaining notes are on the crystal's structure and ground state.", "The gap in r²SCAN is typically 20 to 30% too narrow, by our tests."], "values": {"binding_energy_from_the_valence_band_top_eV": 99.07, "binding_energy_shift_eV": 0.28, "initial_state_part_eV": -1.23, "screening_part_eV": 1.51, "counted_from": "the valence band's top", "reference_counted_from": "the valence band's top"}, "structure": {"cell": {"a": 4.971, "b": 5.741, "c": 4.673}, "sites": [["Be", "4a", 0.083, 0.1252, 0], ["Si", "4a", 0.0851, 0.625, -0.0003], ["N", "4a", 0.0847, 0.1281, 0.3795], ["N", "4a", 0.079, 0.6221, 0.374]], "relaxed_in": "r²SCAN", "starting_structure": "a measured one from the Crystallography Open Database"}, "ground_state": {"method": "r²SCAN", "program": "our DFT code", "energy_above_hull_meV_per_atom": 0, "magnetic_order": "none"}, "run_times": {"this_property": ["Our DFT code, r²SCAN DFPT permittivity and Born charges with their ground state (16 atoms, 72 k-points, 288-point k-mesh for the field's response in a reduced basis): 30 s on 16 vCPUs (AMD EPYC).", "Our DFT code, r²SCAN DFPT permittivity and Born charges with their ground state (2 atoms, 9×9×9 k-mesh, 10×10×10 k-mesh for the field's response in a reduced basis): 9 s on 4 vCPUs (Intel Xeon).", "pydefect, image-charge correction, 2 runs: 2 s each on 4 vCPUs (AMD EPYC).", "Its runs, timed or not, include those on its reference."]}}